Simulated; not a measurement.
{"formula": "PbVO2(SeO3)F", "space_group": "Pbca", "property": "relaxed structure and ground state", "method": {"name": "B3LYP", "program": "dft", "in_general": "The crystal is relaxed with density functional theory in a plane-wave PAW code, using B3LYP, a hybrid functional that was fitted to molecules, with a fifth of exact exchange, with spin. DFT starts from a learned potential's guess (PET-MAD or PET-OMat) where that lies near the starting structure, and from the starting structure too where the guess goes far. A few collinear magnetic orders are tried wherever a moment survives, and the relaxation keeps the starting symmetry unless such an order lowers it. All this is at 0 K, for perfectly ordered crystals, without zero-point energy, spin–orbit coupling, a Hubbard U or long-range dispersion forces. Here r²SCAN relaxes each crystal first and searches its magnetic orders. B3LYP then relaxes it again on a coarser k-mesh, and its energy is corrected to the usual mesh by the change that r²SCAN shows between the two. In HSE06, where we tested it, that leaves an error of about 2 meV per atom in an insulator, and up to 20 in a metal. Where both functionals give a crystal no moments and a gap of over 0.15 eV, and r²SCAN shows that the coarser mesh displaces its structure, that is corrected in the same way.", "caveats": ["Spin–orbit coupling, which is left out, may narrow this gap. In our tests on 186 insulators with lead, pooled over methods from PBE and r²SCAN to hybrids and G₀W₀, it took 0.3 eV off the gap in the median, and up to 1.4."]}, "values": {"volume_Å3_per_atom": 15.49, "density_g_per_cm3": 5.19, "band_gap_eV": 4.61, "least_direct_gap_eV": 4.61, "magnetic_order": "none"}, "structure": {"cell": {"a": 8.303, "b": 13.346, "c": 10.068}, "sites": [["Pb", "8c", 0.1425, 0.165, 0.2374], ["V", "8c", 0.0882, 0.5957, 0.949], ["Se", "8c", 0.1838, 0.5924, 0.5529], ["O", "8c", 0.0509, 0.0121, 0.3723], ["O", "8c", 0.141, 0.6125, 0.3923], ["O", "8c", 0.1296, 0.1504, 0.5672], ["O", "8c", 0.1854, 0.6633, 0.8451], ["O", "8c", 0.2329, 0.0349, 0.0559], ["F", "8c", 0.1014, 0.6926, 0.1038]], "relaxed_in": "B3LYP", "starting_structure": "a measured one from the Crystallography Open Database", "before_relaxation": {"space_group": "Pbca", "cell": {"a": 8.147, "b": 13.026, "c": 9.812}, "sites": [["Pb", "8c", 0.142, 0.1733, 0.2343], ["V", "8c", 0.0827, 0.5972, 0.9502], ["Se", "8c", 0.1724, 0.5891, 0.55], ["O", "8c", 0.0449, 0.0155, 0.3717], ["O", "8c", 0.1336, 0.6076, 0.3845], ["O", "8c", 0.1411, 0.152, 0.5681], ["O", "8c", 0.1766, 0.6664, 0.8364], ["O", "8c", 0.2279, 0.04, 0.054], ["F", "8c", 0.0977, 0.7014, 0.0997]]}}, "measured": ["Measured at an unlisted temperature: a = 8.147 Å, b = 13.026 Å and c = 9.812 Å (Cao et al., Inorganic Chemistry, 2014; COD 4340647). The relaxed volume is 7.1% larger. In the measured cell, the relaxed fractional coordinates put every atom within 0.13 Å of its measured place."], "notes_on_the_results": {"notes": ["Relaxed PbVO₂(SeO₃)F: space group Pbca, 72 atoms in the primitive cell, 15.49 Å³ per atom, 5.19 g/cm³", "Neighbours: Pb has 6 O at 2.48 to 3.00 Å and 2 F at 2.54 and 2.61 Å [1 more O at 3.33 Å]. V has 5 O (2 at 1.60 to 1.66, 2 at 1.96 to 2.01 and 1 at 2.41 Å, the nearest two 106° apart) and 1 F at 2.03 Å [VO₅F octahedron, uneven bonds, angles 75 to 106°]. Se has 3 O (1 at 1.68, 1 at 1.74 and 1 at 1.75 Å) [SeO₃ trigonal pyramid]. O1 has 2 V at 1.66 and 2.41 Å and 1 Pb at 2.57 Å. O2 has 1 Se at 1.68 Å and 2 Pb at 2.48 and 2.78 Å. O3 has 1 Se at 1.74 Å, 1 V at 1.96 Å (Se–O–V 131°) and 1 Pb at 3.00 Å. O4 has 1 V at 1.60 Å and 1 Pb at 2.91 Å (V–O–Pb 159°). O5 has 1 Se at 1.75 Å, 1 V at 2.01 Å (Se–O–V 124°) and 1 Pb at 2.63 Å. F has 1 V at 2.03 Å and 2 Pb at 2.54 and 2.61 Å. The shortest V–V distance is 3.12 Å and Pb–V 3.78 Å.", "The strongest bonds, judged by their lengths, form layers, and the shortest contact between those is Pb–O at 2.91 Å.", "Formation energy: −1.833 eV per atom, from fcc Pb (space group Fm-3m), bcc V (space group Im-3m), trigonal Se (space group P3_121), O₂ molecules and F₂ molecules.", "Magnetism: no moments.", "r²SCAN had relaxed the crystal to 14.48 Å³ per atom.", "Band gap (B3LYP): 4.61 eV, direct, at Γ. Spin–orbit coupling, which is left out, may narrow this gap. In our tests on 186 insulators with lead, pooled over methods from PBE and r²SCAN to hybrids and G₀W₀, it took 0.3 eV off the gap in the median, and up to 1.4. On this structure r²SCAN's gap is 3.22 eV, and direct."]}, "run_times": {"this_calculation": ["The learned potential PET-OMat, first guess at the structure, which DFT may not use (72 atoms): 13 s on 4 vCPUs (Intel Xeon).", "r²SCAN single point, 2 runs (72 atoms): 27 s (12 k-points, spin-polarised) and 46 s (36 k-points) on 16 vCPUs.", "r²SCAN single point (72 atoms, 4 k-points): 22 s on 4 vCPUs (Intel Xeon).", "r²SCAN relaxation, 2 runs (72 atoms): 45 s (12 k-points, 11 steps) and 51 s (54 k-points, 2 steps) on 16 vCPUs.", "B3LYP relaxation (72 atoms, 4 k-points, 8 steps): 2.0 min on 32 vCPUs (AMD EPYC).", "r²SCAN single point with band energies, 2 runs (72 atoms, 12 k-points): 26 s (bands at 4 k-points) and 55 s (bands at 28 k-points) on 16 vCPUs (Intel Xeon).", "B3LYP single point (72 atoms, 4 k-points): 37 s on 32 vCPUs (AMD EPYC).", "Together these used 2.6 vCPU-hours."]}}